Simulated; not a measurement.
{"formula": "Ag14Mg2Te9", "space_group": "P-1", "property": "band gap", "method": {"name": "HSE06, without phonons or spin–orbit coupling, but for the values that name the coupling", "program": "dft", "known_error": "In our tests on 80 compounds of Cu or Ag, HSE06 missed the measured gap by 0.35 eV on average, and was usually too narrow."}, "notes": ["The change that spin–orbit coupling makes to the gap is from HSE06 made self-consistent with it.", "The remaining notes are on the crystal's structure and ground state.", "The ground state's band edges weren't searched for again with spin–orbit coupling, so its gap with that may be too wide. The ground state's two gaps alone don't show whether spin–orbit coupling has inverted the bands."], "values": {"band_gap_eV": 0.65, "gap_type": "direct", "valence_top_at": "Γ", "conduction_bottom_at": "Γ", "least_direct_gap_eV": 0.65, "band_gap_with_spin_orbit_eV": 0.44, "least_direct_gap_with_spin_orbit_eV": 0.44}, "structure": {"cell": {"a": 7.959, "b": 8.086, "c": 11.23, "alpha": 89.65, "beta": 89.21, "gamma": 61.43}, "sites": [["Ag", "2i", 0.0169, 0.2766, 0.3841], ["Ag", "2i", 0.0505, 0.6649, 0.1112], ["Ag", "2i", 0.0839, 0.9419, 0.2576], ["Ag", "2i", 0.2272, 0.0153, 0.5729], ["Ag", "2i", 0.3468, 0.988, 0.0849], ["Ag", "2i", 0.3544, 0.6693, 0.9508], ["Ag", "2i", 0.3961, 0.6698, 0.4312], ["Mg", "2i", 0.2867, 0.3515, 0.7401], ["Te", "1a", 0, 0, 0], ["Te", "2i", 0.054, 0.6236, 0.3571], ["Te", "2i", 0.2999, 0.3351, 0.9889], ["Te", "2i", 0.3353, 0.6706, 0.6913], ["Te", "2i", 0.3991, 0.9958, 0.3348]], "relaxed_in": "r²SCAN+rVV10", "starting_structure": "a calculated one from the Alexandria database"}, "ground_state": {"method": "r²SCAN+rVV10", "program": "dft", "energy_above_hull_meV_per_atom": 56, "band_gap_eV": 0.25, "band_gap_with_spin_orbit_eV": 0.09, "magnetic_order": "none"}, "run_times": {"this_property": ["HSE06 single point with band energies, 4 runs (25 atoms, 18 k-points): from 61 s to 2.4 min (both of those: bands at 8 k-points) on 32 vCPUs (Intel Xeon), summing to 6.2 min.", "HSE06 single point with band energies, 2 runs (25 atoms, 8 k-points): 68 s (bands at 1 k-point) and 1.9 min (bands at 7 k-points) on 16 vCPUs (Intel Xeon).", "HSE06 single point, 2 runs (25 atoms, 18 k-points): 57 to 62 s each on 32 vCPUs (Intel Xeon).", "HSE06 single point (25 atoms, 8 k-points): 67 s on 16 vCPUs (Intel Xeon).", "HSE06+SOC single point (25 atoms, 18 k-points): 9.0 min on 32 vCPUs (Intel Xeon).", "HSE06+SOC single point with band energies (25 atoms, 18 k-points, bands at 8 k-points): 25 min on 16 vCPUs (Intel Xeon).", "Together these used 17 vCPU-hours."]}}